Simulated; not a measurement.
{"material": "amorphous Ge₂₃Se₅₇Te₂₀", "family": "selector and phase-change alloys", "design": {"base": "Se", "second": "Ge", "second_percent": 23, "third": "Te", "third_percent": 20, "fourth": null, "fourth_percent": 0}, "nominal_atomic_percent": {"Ge": 23.0, "Se": 57.0, "Te": 20.0}, "method": "One cell of this glass, which learned potentials quenched from the melt and DFT then relaxed. One cell's values scatter about the glass's. The melts were cooled under a load, which was chosen to bring six trial glasses near their measured densities. So fast a quench leaves more disorder than a real glass has, and the composition may really crystallise or unmix. VASP then calculated the cells in r²SCAN+rVV10 at one k-point, without spin. A cell counts as relaxed if no force is over 0.15 eV/Å. A learned potential proposes how the ions follow a strain or a field, and directions in which it slides are pinned. That can leave one cell's modulus a fifth too high. The moduli are Voigt's averages, an upper bound. Neighbours are counted within 0.4 Å of the sum of their covalent radii but not across four-membered rings, and their means are over the atoms. The mean bond length averages each kind of bond's median. The formation energy is from the elements' crystals and molecules, whose runs had their own cutoff and k-meshes, with no correction. The electrons' responses are plain r²SCAN's. The spectrum is of independent electrons on a finer mesh, with the empty bands raised by HSE06's shift. Tauc's line is fitted where α is 100,000 to 400,000 per cm. The index is at 1550 nm, from that spectrum alone. The index leaves out the defects' absorption, below the Tauc gap or under 0.25 eV in r²SCAN. A nearly gapless cell's index can be a fifth from the others'.", "check_against_measurements": {"summary": "Against measurements on chalcogenide films and glasses, this method's mean error, and its root-mean-square error in a change, were: density 3% low and 4% (32 cases, and 1 with no value); Young's modulus 14% low and 20% (32 cases); index 7% high and 11% (18 cases); dielectric constant κ 4% high and 24% (8 cases, and 2 with no value); Tauc gap 22% low and 29% (27 cases). Over amorphous materials of all sorts, they were 1% high and 2% for 50 bond lengths, and 1% high and 13% for 53 coordination numbers. Between like materials the Tauc gap did no better than predicting no change. There were too few cases to judge dielectric constant κ. No formation energy or thermal conductivity was compared.", "properties": {"density": {"bar": "met", "least_change_taken_as_resolved": "10%"}, "Young's modulus": {"bar": "missed, with an error in a change of 20%, against a bar of 13% and 44% for predicting no change", "least_change_taken_as_resolved": "22%"}, "refractive index": {"bar": "missed, with an error in a change of 11%, against a bar of 3.5% and 22% for predicting no change", "least_change_taken_as_resolved": "13%"}, "mean bond length": {"bar": "missed, with an error in a change of 2.7% among films, against a bar of 2% and 22% for predicting no change", "least_change_taken_as_resolved": "4%"}, "mean coordination number": {"bar": "missed, with an error in a change of 13% (15% among films), against a bar of 10% and 69% for predicting no change", "least_change_taken_as_resolved": "17%"}}, "failed": {"Tauc gap, between like materials": "an error in a change of 29%, against a bar of 9% and 24% for predicting no change"}}, "atoms_in_the_cell": {"Ge": 23, "Se": 57, "Te": 20}, "density_g_per_cm3": 4.508, "youngs_modulus_gpa": 18.025, "mean_coordination": 2.46, "mean_bond_length_angstrom": 2.448, "formation_energy_ev_per_atom": -0.114, "bulk_modulus_gpa": 13.115, "shear_modulus_gpa": 7.091, "failures": [], "structure_from_the_learned_potential": {"cubic_cell_side_angstrom": 14.727, "positions_angstrom": {"Ge": [[13.179, 13.135, 1.022], [0.929, 8.216, 6.939], [3.974, 2.647, 7.56], [10.923, 9.069, 2.533], [7.427, 1.946, 2.167], [12.122, 7.731, 7.929], [5.009, 10.809, 12.442], [13.124, 7.871, 0.709], [11.186, 12.221, 12.614], [7.993, 7.469, 3.935], [0.934, 6.873, 13.915], [1.733, 3.668, 12.549], [11.056, 4.668, 9.109], [2.803, 5.272, 5.578], [8.478, 4.466, 11.482], [2.515, 11.43, 7.129], [0.095, 0.746, 13.506], [12.294, 9.893, 10.048], [3.551, 8.872, 9.624], [7.793, 3.38, 14.23], [7.653, 13.159, 11.753], [6.288, 4.886, 3.855], [14.244, 13.084, 10.7]], "Se": [[9.195, 13.105, 13.559], [0.842, 13.123, 1.556], [0.374, 10.491, 6.762], [4.551, 12.753, 13.792], [6.16, 9.177, 13.794], [14.419, 2.544, 12.056], [1.631, 9.532, 2.148], [10.167, 6.416, 7.698], [12.921, 7.612, 10.15], [9.892, 2.668, 8.543], [14.332, 5.806, 0.833], [11.61, 10.054, 7.784], [10.436, 10.325, 11.438], [2.691, 1.975, 9.457], [12.714, 0.424, 14.571], [1.141, 13.66, 12.362], [7.165, 2.72, 4.382], [5.886, 14.436, 12.739], [6.102, 1.605, 7.509], [2.439, 7.595, 5.213], [12.102, 13.965, 11.223], [7.268, 4.728, 9.448], [8.272, 2.217, 12.236], [14.389, 10.745, 10.721], [2.111, 3.606, 0.171], [13.704, 7.029, 6.306], [6.848, 6.309, 5.667], [2.896, 10.263, 11.487], [7.32, 6.13, 2.089], [4.345, 4.98, 7.373], [12.56, 11.336, 14.321], [12.07, 12.876, 3.099], [7.638, 5.595, 13.408], [4.372, 10.062, 7.75], [6.679, 11.193, 10.827], [8.273, 9.8, 6.411], [3.317, 7.125, 14.33], [13.161, 2.765, 1.999], [10.325, 7.59, 4.321], [9.401, 2.74, 1.149], [0.086, 13.841, 8.482], [13.283, 4.212, 8.752], [5.792, 2.827, 0.679], [5.193, 7.625, 10.823], [8.153, 14.424, 9.808], [1.869, 1.252, 0.343], [10.67, 5.262, 11.375], [0.929, 3.928, 6.011], [10.764, 7.876, 0.46], [3.033, 12.077, 4.909], [2.392, 13.309, 8.62], [13.285, 9.168, 2.696], [1.679, 7.508, 9.071], [7.261, 14.292, 2.223], [14.256, 8.709, 13.51], [1.204, 5.852, 11.82], [13.378, 1.047, 5.394]], "Te": [[10.713, 3.999, 5.021], [11.0, 13.647, 8.271], [9.882, 11.463, 2.84], [12.907, 4.796, 3.489], [11.018, 1.345, 4.52], [3.947, 2.82, 11.52], [2.384, 1.743, 5.727], [4.757, 14.379, 2.638], [1.698, 11.183, 0.147], [5.522, 10.105, 1.293], [3.785, 4.589, 3.25], [9.191, 13.771, 6.143], [7.14, 9.938, 4.026], [0.018, 1.137, 3.163], [12.234, 1.589, 8.47], [4.628, 14.083, 5.389], [5.616, 0.378, 9.776], [3.653, 7.973, 1.977], [7.538, 11.961, 7.449], [7.335, 7.273, 9.447]]}}, "structure_relaxed_by_dft": {"cubic_cell_side_angstrom": 14.756, "positions_angstrom": {"Ge": [[13.274, 13.154, 1.036], [0.921, 8.228, 6.946], [3.91, 2.634, 7.6], [10.883, 9.047, 2.454], [7.46, 2.122, 2.274], [12.164, 7.733, 7.966], [5.111, 10.814, 12.422], [13.117, 7.817, 0.638], [11.321, 12.287, 12.644], [7.809, 7.584, 3.836], [0.92, 6.81, 13.908], [1.814, 3.614, 12.54], [11.127, 4.71, 9.25], [2.683, 5.233, 5.623], [8.385, 4.499, 11.477], [2.53, 11.429, 7.121], [0.142, 0.744, 13.548], [12.393, 9.911, 10.076], [3.584, 8.879, 9.624], [7.716, 3.447, 14.274], [7.747, 13.191, 11.74], [6.073, 5.003, 3.87], [14.344, 13.146, 10.726]], "Se": [[9.289, 13.159, 13.54], [0.898, 13.129, 1.577], [0.387, 10.509, 6.721], [4.648, 12.725, 13.827], [6.211, 9.218, 13.854], [14.473, 2.531, 12.08], [1.539, 9.443, 2.131], [10.232, 6.395, 7.709], [12.968, 7.609, 10.19], [9.911, 2.752, 8.631], [14.3, 5.73, 0.758], [11.661, 10.049, 7.811], [10.54, 10.409, 11.453], [2.582, 2.022, 9.476], [12.78, 0.406, 14.613], [1.2, 13.669, 12.42], [7.108, 2.932, 4.462], [5.959, 14.415, 12.784], [6.042, 1.574, 7.556], [2.384, 7.566, 5.201], [12.195, 14.019, 11.211], [7.252, 4.732, 9.38], [8.267, 2.252, 12.31], [14.491, 10.798, 10.689], [2.148, 3.59, 0.143], [13.742, 6.993, 6.36], [6.654, 6.504, 5.621], [2.974, 10.239, 11.535], [6.974, 6.257, 2.027], [4.338, 4.968, 7.33], [12.674, 11.356, 14.354], [12.176, 12.796, 3.114], [7.392, 5.606, 13.35], [4.394, 10.053, 7.735], [6.769, 11.232, 10.793], [8.479, 9.899, 6.246], [3.306, 7.046, 14.365], [13.161, 2.746, 2.057], [10.159, 7.506, 4.149], [9.362, 3.051, 1.209], [0.22, 13.97, 8.552], [13.351, 4.267, 9.056], [5.77, 2.77, 0.734], [5.273, 7.657, 10.788], [8.18, 14.518, 9.816], [1.905, 1.24, 0.381], [10.534, 5.419, 11.446], [0.872, 3.835, 6.157], [10.774, 7.907, 0.329], [3.084, 12.109, 4.919], [2.46, 13.244, 8.686], [13.251, 9.046, 2.686], [1.683, 7.539, 9.086], [7.512, 14.483, 2.416], [14.292, 8.662, 13.472], [1.449, 5.856, 11.819], [13.379, 0.846, 5.421]], "Te": [[10.975, 3.943, 5.314], [10.877, 13.745, 8.272], [9.974, 11.503, 2.753], [12.989, 4.815, 3.475], [11.046, 1.345, 4.545], [3.993, 2.623, 11.53], [2.386, 1.713, 5.711], [5.008, 14.341, 2.717], [1.593, 11.102, 0.174], [5.429, 10.163, 1.276], [3.594, 4.561, 3.265], [9.079, 13.938, 6.142], [7.175, 10.105, 3.945], [14.751, 1.076, 3.188], [12.185, 1.509, 8.515], [4.675, 14.106, 5.477], [5.585, 0.371, 9.86], [3.697, 7.982, 1.957], [7.599, 11.95, 7.415], [7.353, 7.272, 9.346]]}}, "run_times": ["melt and quench on a learned NEP in LAMMPS, and an anneal on PET-MAD-S 1.6, 6 runs (100 atoms): 1,378 to 1,406 s each on 4 vCPUs (AMD EPYC).", "r²SCAN+rVV10 relaxation in VASP, 6 runs (100 atoms): 576 to 2,494 s each on 16 vCPUs (AMD EPYC, Intel Xeon).", "r²SCAN response to a field in VASP, 4 runs (100 atoms): 2,333 to 4,061 s each on 16 vCPUs (AMD EPYC).", "r²SCAN+rVV10 force constants in VASP, 4 runs (100 atoms): 737 to 1,344 s each on 16 vCPUs (AMD EPYC).", "r²SCAN+rVV10 elastic constants in VASP, 6 runs (100 atoms): 872 to 1,889 s each on 16 vCPUs (AMD EPYC, Intel Xeon).", "HSE06 levels in VASP, 4 runs (100 atoms): 250 to 346 s each on 16 vCPUs (AMD EPYC).", "r²SCAN optical spectrum in VASP, 4 runs (100 atoms): 527 to 1,069 s each on 16 vCPUs (AMD EPYC)."]}